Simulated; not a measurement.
{"formula": "LiN3·H2O", "space_group": "P6_3/mcm", "property": "spin–orbit splittings at the band edges", "method": {"name": "r²SCAN with spin–orbit coupling", "program": "dft", "known_error": "In our tests on 11 semiconductors with no atom heavier than tellurium, r²SCAN's split-off energies were typically 5% under the measured ones (in Carrier and Wei, arXiv:cond-mat/0403409), while its gaps are usually too narrow, and its spin splittings have had only one test against measurement (Sakano et al., arXiv:1205.3005)."}, "notes": ["The bands, and so the gap, were made self-consistent with spin–orbit coupling, with no atom moved.", "The crystal has an inversion, which with time reversal keeps every level twofold, so no band's spins are split.", "The remaining notes are on the crystal's structure and ground state.", "r²SCAN makes azides too stable beside N₂. So an azide can seem stable though the real one would release energy by giving off N₂.", "The gap in r²SCAN is typically 20 to 30% too narrow, by our tests."], "values": {"r²SCAN_gap_without_the_coupling_eV": 4.14, "r²SCAN_gap_with_the_coupling_eV": 4.14, "valence_top_at": "Γ", "conduction_bottom_at": "Γ", "valence_spin_splitting_meV": 0, "valence_spin_splitting_coefficient_α_eV_Å": 0, "conduction_spin_splitting_meV": 0, "conduction_spin_splitting_coefficient_α_eV_Å": 0}, "structure": {"cell": {"a": 9.173, "c": 5.496}, "sites": [["Li", "2b", 0, 0, 0], ["Li", "4d", "1/3", "2/3", 0], ["O", "6g", 0.1782, 0, 0.25], ["N", "6g", 0.5952, 0, 0.25], ["N", "12j", 0.1475, 0.671, 0.25], ["H", "12j", 0.0987, 0.2908, 0.25]], "relaxed_in": "r²SCAN", "starting_structure": "a measured one from the Crystallography Open Database"}, "ground_state": {"method": "r²SCAN", "program": "dft", "energy_above_hull_meV_per_atom": 230, "magnetic_order": "none"}, "notes_on_the_results": {"notes": ["Without the coupling, neither edge is a threefold level that lies clear of the other bands, so no split-off energy is given."]}, "run_times": {"this_property": ["r²SCAN+SOC single point with band energies (42 atoms, 45 k-points, with a search for the band edges over many further k-points): 19 s on 16 vCPUs (AMD EPYC)."]}}